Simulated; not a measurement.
{"formula": "Sr3SnN", "space_group": "P-1", "property": "Mössbauer parameters", "of": {"nucleus": "119Sn"}, "method": {"name": "r²SCAN+rVV10", "program": "dft", "known_error": "In our tests its isomer shifts missed 27 measured ones by 0.12 mm/s on average, and its splittings were typically a quarter off, and too large for tin(II)."}, "notes": ["The parameters are for atoms at rest. Velocities are for the γ ray of 23.87 keV. The splitting has the sign of eQVzz, for the excited level's tabulated quadrupole moment Q of −132 mb (Stone, IAEA, INDC(NDS)-0833, 2021).", "The isomer shift is against CaSnO₃ or SnO₂, from the density at the nucleus by a straight line that is fitted to the measured shifts of 27 sites. How well it ranks similar crystals hasn't been tested.", "Spin–orbit coupling is left out, which can move the gradients at and beside Sn. In our tests it moved some heavy elements' by next to nothing, and Bi's in Bi₂Se₃ by over half."], "caution": "The crystal's structure or ground state is in some doubt; see the notes after the results.", "structure": {"cell": {"a": 5.871, "b": 6.95, "c": 7.594, "alpha": 90.5, "beta": 87.55, "gamma": 73.93}, "sites": [["Sr", "2i", 0.1295, 0.4142, 0.3059], ["Sr", "2i", 0.2216, 0.167, 0.8707], ["Sr", "2i", 0.2814, 0.8559, 0.4526], ["Sn", "2i", 0.3301, 0.6714, 0.9211], ["N", "2i", 0.1145, 0.2101, 0.5634]], "relaxed_in": "r²SCAN+rVV10", "starting_structure": "a calculated one from the Alexandria database"}, "values": {"sites": {"Sn": {"isomer_shift_mm_per_s": 1.89, "quadrupole_splitting_mm_per_s": -1.44, "Vzz_1e21_V_per_m2": 15.8, "asymmetry": 0.8, "Vzz_axis": "towards a neighbouring Sn"}}}, "ground_state": {"method": "r²SCAN+rVV10", "program": "dft", "energy_above_hull_meV_per_atom": 87, "magnetic_order": "none"}, "notes_on_the_results": {"notes": ["By Löwdin's projections, Sn's valence shell holds 1.32 s and 3.14 p electrons, of which the p orbital along the axis of Vzz holds 0.86 electrons, and the two across it 1.14 each on average. These counts move charge from anions to cations, so they compare only between sites with like neighbours, and to about 0.03 electron. In our tests such counts followed large changes of a gradient, but not always those of about 10%. In a few test crystals an s electron was worth about +3.6 mm/s of shift, and a p electron −0.4.", "The remaining notes are on the crystal's structure and ground state.", "Another structure of this formula, one from OQMD in space group Pm-3m, lies 76 meV per atom below the crystal.", "At its size, the gap in r²SCAN+rVV10 is typically 20 to 40% too narrow, by our tests, and can be under half the real one."]}, "run_times": {"this_property": ["r²SCAN+rVV10 single point with electric field gradients (10 atoms, 144 k-points): 6 s on 16 vCPUs (AMD EPYC).", "r²SCAN+rVV10 single point (10 atoms, 144 k-points): 17 s on 16 vCPUs (Intel Xeon).", "Together these used 6.1 vCPU-minutes."]}}